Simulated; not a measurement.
{"material": "amorphous Si₂₀Ge₇Se₇₃", "family": "selector and phase-change alloys", "design": {"base": "Se", "second": "Ge", "second_percent": 7, "third": "Si", "third_percent": 20, "fourth": null, "fourth_percent": 0}, "nominal_atomic_percent": {"Ge": 7.0, "Se": 73.0, "Si": 20.0}, "method": "One cell of this glass, which learned potentials quenched from the melt and DFT then relaxed. One cell's values scatter about the glass's. The melts were cooled under a load, which was chosen to bring six trial glasses near their measured densities. So fast a quench leaves more disorder than a real glass has, and the composition may really crystallise or unmix. VASP then calculated the cells in r²SCAN+rVV10 at one k-point, without spin. A cell counts as relaxed if no force is over 0.15 eV/Å. A learned potential proposes how the ions follow a strain or a field, and directions in which it slides are pinned. That can leave one cell's modulus a fifth too high. The moduli are Voigt's averages, an upper bound. Neighbours are counted within 0.4 Å of the sum of their covalent radii but not across four-membered rings, and their means are over the atoms. The mean bond length averages each kind of bond's median. The formation energy is from the elements' crystals and molecules, whose runs had their own cutoff and k-meshes, with no correction. The electrons' responses are plain r²SCAN's. The spectrum is of independent electrons on a finer mesh, with the empty bands raised by HSE06's shift. Tauc's line is fitted where α is 100,000 to 400,000 per cm. The index is at 1550 nm, from that spectrum alone. The index leaves out the defects' absorption, below the Tauc gap or under 0.25 eV in r²SCAN. A nearly gapless cell's index can be a fifth from the others'.", "check_against_measurements": {"summary": "Against measurements on chalcogenide films and glasses, this method's mean error, and its root-mean-square error in a change, were: density 3% low and 4% (32 cases, and 1 with no value); Young's modulus 14% low and 20% (32 cases); index 7% high and 11% (18 cases); dielectric constant κ 4% high and 24% (8 cases, and 2 with no value); Tauc gap 22% low and 29% (27 cases). Over amorphous materials of all sorts, they were 1% high and 2% for 50 bond lengths, and 1% high and 13% for 53 coordination numbers. Between like materials the Tauc gap did no better than predicting no change. There were too few cases to judge dielectric constant κ. No formation energy or thermal conductivity was compared.", "properties": {"density": {"bar": "met", "least_change_taken_as_resolved": "10%"}, "Young's modulus": {"bar": "missed, with an error in a change of 20%, against a bar of 13% and 44% for predicting no change", "least_change_taken_as_resolved": "22%"}, "refractive index": {"bar": "missed, with an error in a change of 11%, against a bar of 3.5% and 22% for predicting no change", "least_change_taken_as_resolved": "13%"}, "mean bond length": {"bar": "missed, with an error in a change of 2.7% among films, against a bar of 2% and 22% for predicting no change", "least_change_taken_as_resolved": "4%"}, "mean coordination number": {"bar": "missed, with an error in a change of 13% (15% among films), against a bar of 10% and 69% for predicting no change", "least_change_taken_as_resolved": "17%"}}, "failed": {"Tauc gap, between like materials": "an error in a change of 29%, against a bar of 9% and 24% for predicting no change"}}, "atoms_in_the_cell": {"Ge": 7, "Se": 73, "Si": 20}, "density_g_per_cm3": 3.461, "youngs_modulus_gpa": 10.411, "mean_coordination": 2.54, "mean_bond_length_angstrom": 2.316, "formation_energy_ev_per_atom": -0.283, "bulk_modulus_gpa": 8.762, "shear_modulus_gpa": 3.998, "failures": [], "structure_from_the_learned_potential": {"cubic_cell_side_angstrom": 14.713, "positions_angstrom": {"Ge": [[9.699, 14.667, 3.047], [12.078, 6.167, 12.335], [6.722, 5.166, 3.34], [4.726, 9.995, 2.349], [7.465, 2.967, 13.239], [11.046, 5.04, 9.238], [2.125, 13.854, 12.685]], "Se": [[8.535, 9.186, 12.451], [7.535, 8.571, 14.438], [4.043, 12.252, 2.018], [12.374, 7.849, 10.667], [4.092, 9.154, 0.226], [11.324, 3.992, 4.84], [0.246, 9.635, 3.683], [5.649, 6.004, 9.693], [13.063, 7.963, 1.48], [3.536, 8.829, 4.041], [1.601, 6.492, 1.878], [3.669, 11.515, 9.345], [5.548, 9.184, 7.24], [0.4, 12.972, 11.338], [0.093, 8.192, 12.816], [11.413, 1.063, 1.874], [3.946, 4.761, 12.528], [10.894, 12.656, 3.485], [12.11, 0.593, 12.063], [9.972, 12.443, 13.324], [9.295, 3.885, 8.163], [0.082, 9.276, 5.97], [6.044, 1.225, 7.603], [10.412, 7.293, 9.456], [8.813, 4.89, 2.244], [13.649, 1.605, 5.802], [0.867, 10.861, 0.545], [6.159, 2.946, 3.988], [9.297, 1.655, 13.939], [0.404, 4.824, 4.985], [11.677, 8.809, 14.515], [3.389, 8.224, 7.598], [1.642, 6.021, 9.925], [5.265, 6.151, 1.719], [10.451, 6.906, 13.917], [1.216, 11.263, 6.647], [14.527, 13.721, 3.058], [9.209, 1.093, 5.038], [8.66, 13.769, 6.096], [2.935, 1.678, 5.331], [7.067, 12.265, 8.429], [6.355, 13.826, 13.416], [13.881, 3.394, 2.076], [4.772, 12.762, 5.828], [6.927, 6.65, 5.226], [12.676, 9.619, 3.124], [12.818, 13.822, 8.774], [14.241, 5.977, 13.348], [0.491, 9.603, 9.63], [13.069, 4.689, 8.033], [7.112, 10.805, 11.46], [7.016, 9.796, 2.954], [7.725, 13.959, 1.931], [3.504, 11.917, 12.828], [12.814, 12.826, 0.136], [0.057, 2.028, 10.304], [9.276, 6.888, 5.137], [3.607, 8.476, 11.528], [9.582, 7.041, 2.84], [7.617, 5.307, 12.973], [2.787, 3.085, 2.283], [3.307, 3.117, 8.923], [6.636, 2.518, 11.061], [11.857, 12.12, 10.12], [8.762, 14.255, 10.602], [7.939, 10.58, 0.985], [3.718, 5.518, 5.068], [11.348, 4.127, 11.429], [2.375, 14.527, 8.214], [1.558, 14.661, 0.129], [6.011, 2.311, 0.286], [3.426, 0.875, 11.745], [10.625, 1.92, 8.11]], "Si": [[1.049, 4.486, 2.823], [2.204, 1.36, 9.88], [3.094, 11.197, 0.223], [12.413, 13.732, 2.184], [7.476, 0.555, 0.096], [13.803, 0.009, 10.66], [5.982, 4.648, 11.488], [13.457, 3.393, 4.327], [3.711, 6.297, 10.88], [12.129, 3.014, 6.767], [3.544, 6.722, 3.105], [2.26, 10.104, 8.301], [6.515, 13.846, 6.848], [3.755, 1.441, 7.431], [10.74, 13.58, 11.496], [1.453, 8.033, 10.964], [3.957, 3.372, 4.205], [5.154, 11.378, 7.64], [8.005, 12.813, 12.228], [0.216, 13.001, 0.923]]}}, "structure_relaxed_by_dft": {"cubic_cell_side_angstrom": 14.856, "positions_angstrom": {"Ge": [[9.836, 14.658, 2.876], [11.722, 6.108, 12.692], [6.628, 5.63, 3.456], [4.795, 10.089, 2.457], [7.627, 2.498, 13.486], [10.955, 4.218, 9.77], [2.43, 14.138, 12.906]], "Se": [[8.719, 8.951, 12.262], [6.755, 8.987, 13.543], [4.165, 12.39, 2.249], [11.867, 7.458, 10.729], [3.72, 9.328, 0.47], [11.376, 4.424, 5.346], [14.841, 10.283, 3.534], [5.753, 6.325, 10.69], [13.002, 8.198, 1.384], [3.663, 9.138, 4.308], [1.428, 6.948, 2.235], [3.103, 11.644, 9.495], [5.464, 9.435, 7.731], [0.637, 13.193, 11.679], [14.348, 8.298, 12.686], [11.347, 1.532, 2.255], [3.843, 4.795, 13.169], [11.487, 13.271, 3.878], [12.494, 0.646, 11.518], [11.045, 12.065, 12.426], [9.245, 2.895, 8.759], [0.125, 9.153, 5.625], [6.244, 1.286, 7.154], [10.074, 6.406, 9.587], [8.786, 5.132, 2.59], [13.679, 1.792, 5.631], [0.8, 11.574, 0.534], [6.032, 3.384, 4.035], [9.646, 1.263, 13.505], [0.283, 5.149, 5.308], [11.39, 8.895, 14.675], [3.395, 8.266, 7.9], [1.68, 5.837, 10.397], [5.026, 6.42, 1.867], [10.175, 6.915, 14.354], [1.018, 11.102, 6.663], [0.039, 14.585, 3.038], [8.103, 0.544, 4.3], [8.296, 13.559, 5.803], [2.865, 2.072, 5.591], [6.561, 12.729, 8.787], [7.286, 13.108, 12.85], [13.746, 4.045, 2.31], [4.446, 12.805, 6.015], [6.848, 7.315, 5.152], [12.633, 10.019, 2.923], [14.153, 14.325, 8.464], [13.928, 6.195, 13.642], [0.208, 9.244, 9.544], [13.021, 3.799, 8.713], [8.191, 10.468, 10.51], [7.134, 9.657, 2.375], [9.138, 13.226, 1.087], [3.836, 12.269, 13.281], [12.953, 13.761, 0.249], [0.73, 2.137, 10.851], [9.16, 7.055, 5.496], [3.169, 8.565, 11.993], [9.89, 7.098, 3.292], [7.466, 4.818, 14.009], [2.486, 3.408, 2.507], [3.87, 3.278, 9.171], [6.653, 2.716, 11.327], [12.967, 12.478, 9.352], [9.462, 14.001, 9.959], [7.278, 10.685, 0.271], [3.545, 5.798, 5.291], [11.218, 3.876, 12.129], [2.793, 0.024, 8.417], [1.767, 0.396, 0.037], [6.489, 1.088, 0.192], [4.038, 0.724, 11.914], [10.515, 1.351, 7.51]], "Si": [[0.86, 4.921, 3.112], [2.811, 1.499, 10.166], [3.091, 11.522, 0.429], [12.71, 14.529, 2.393], [8.2, 14.57, 14.378], [14.532, 0.136, 10.627], [5.952, 4.68, 12.272], [13.429, 3.836, 4.573], [3.615, 6.376, 11.541], [12.076, 2.849, 6.854], [3.437, 7.061, 3.374], [2.001, 10.012, 8.389], [6.296, 13.885, 6.84], [4.015, 1.702, 7.508], [11.54, 13.58, 10.774], [1.159, 7.922, 11.135], [3.809, 3.724, 4.336], [4.779, 11.593, 7.961], [8.985, 12.379, 11.498], [0.278, 13.765, 0.895]]}}, "run_times": ["melt and quench on a learned NEP in LAMMPS, and an anneal on PET-MAD-S 1.6, 6 runs (100 atoms): 840 to 1,318 s each on 4 vCPUs (AMD EPYC).", "r²SCAN+rVV10 relaxation in VASP, 6 runs (100 atoms): 326 to 2,002 s each on 16 vCPUs (AMD EPYC, Intel Xeon).", "r²SCAN response to a field in VASP, 4 runs (100 atoms): 1,154 to 2,774 s each on 16 vCPUs (AMD EPYC, Intel Xeon).", "r²SCAN+rVV10 force constants in VASP, 4 runs (100 atoms): 660 to 699 s each on 16 vCPUs (AMD EPYC).", "r²SCAN+rVV10 elastic constants in VASP, 6 runs (100 atoms): 725 to 2,162 s each on 16 vCPUs (AMD EPYC, Intel Xeon).", "HSE06 levels in VASP, 4 runs (100 atoms): 122 to 228 s each on 16 vCPUs (AMD EPYC).", "r²SCAN optical spectrum in VASP, 4 runs (100 atoms): 433 to 1,096 s each on 16 vCPUs (AMD EPYC, Intel Xeon)."]}